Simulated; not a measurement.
{"series": "A film of a polar (Pca2₁) fluorite-type crystal (111), 6 cation planes thick, at the polar bulk's lattice, between Ru(0001) electrodes, with 1 O removed for each outermost cation at the top face", "what_changes": "the film", "about": "These values are gathered from the members' own records, and the series may have further members that aren't given here. A pair of members is compared in the methods that have both. The methods disagree on it if two put it in opposite orders, each by more than any stated margin, and it's otherwise too close to tell if one is within that margin. Signs are counted likewise. A percentage is null where the mean size is within the margin. Agreement between methods doesn't show that they're right.", "quantities": [{"quantity": "the electron barrier at the top electrode, with the polarisation pointing towards it, with HSE06's band edges, in eV", "methods_and_checks": ["Each is a shorted, periodic stack at 0 K, relaxed in r²SCAN+rVV10 in VASP from one domain, with interfaces that the learned potential PET-MAD proposed. The other methods are single points on that structure. The electrodes are strained onto the film, by amounts and in cells that can differ between members. An alloy is one ordered arrangement. A stack with an electrode of pure Fe, Co or Ni has collinear spin, and any other has no spin, even if it's magnetic. A barrier is the distance from the Fermi level to the film's band edge, extrapolated to its outermost cations along the straight line of the electrostatic potential at its middle's atoms, whose slope is the field. In a polar (001) fluorite that line is fitted with a tail from each face, which falls to 31% a plane, so its field is the one that the middle would have without the faces' distortions. The values with HSE06's edges are r²SCAN+rVV10's, moved by HSE06's shift of the edge in the film's bulk, so for one bulk their changes are r²SCAN+rVV10's own. These ideal interfaces miss our marks against measured ones, which are rough, oxidised and full of defects. Our 52 barriers with HSE06's edges are a mean of 0.6 eV (28%) off, counting three that we couldn't calculate as wholly wrong, and their changes between electrodes 0.47 eV (94%), with 71% of signs right. In GaN the Fermi level always came out too near the valence band, by up to 1.2 eV. In our own tests, HSE06 in the whole stack differed from its edges alone by a mean of 0.15 eV, and by up to 0.7 (25%). An electrode twice as thick moved two stacks' barriers by up to 0.07 eV (3%), and Quantum ESPRESSO matched VASP's PBEsol barriers to a mean of 0.01 eV (under 1%). Faces of nearly the same energy can have very different barriers, and the search can miss a lower one. Between HfO₂, Hf₀.₅Zr₀.₅O₂ and ZrO₂ on one electrode, beyond the usual shift between those films, 30% of the barriers differed by over 0.25 eV (14% of their mean), and the worst by 2.5 eV, which can reverse the change on switching. So such a difference may come from the face that was found, and not from the film or electrode."], "members": [{"member": "HfO₂", "note": "Its cell has 45 Å², with an electrode strained by up to 2%.", "HSE06's edges on r²SCAN+rVV10's line-up": 2.01}, {"member": "Hf₀.₅Zr₀.₅O₂", "note": "Its cell has 45 Å², with an electrode strained by up to 3%.", "HSE06's edges on r²SCAN+rVV10's line-up": 1.85}, {"member": "ZrO₂", "note": "Its cell has 46 Å², with an electrode strained by up to 3%.", "HSE06's edges on r²SCAN+rVV10's line-up": 1.6}]}, {"quantity": "the electron barrier at the top electrode, with the polarisation pointing towards it, in eV", "methods_and_checks": ["Each is a shorted, periodic stack at 0 K, relaxed in r²SCAN+rVV10 in VASP from one domain, with interfaces that the learned potential PET-MAD proposed. The other methods are single points on that structure. The electrodes are strained onto the film, by amounts and in cells that can differ between members. An alloy is one ordered arrangement. A stack with an electrode of pure Fe, Co or Ni has collinear spin, and any other has no spin, even if it's magnetic. A barrier is the distance from the Fermi level to the film's band edge, extrapolated to its outermost cations along the straight line of the electrostatic potential at its middle's atoms, whose slope is the field. In a polar (001) fluorite that line is fitted with a tail from each face, which falls to 31% a plane, so its field is the one that the middle would have without the faces' distortions. These ideal interfaces miss our marks against measured ones, which are rough, oxidised and full of defects. Our 52 barriers with HSE06's edges are a mean of 0.6 eV (28%) off, counting three that we couldn't calculate as wholly wrong, and their changes between electrodes 0.47 eV (94%), with 71% of signs right. In GaN the Fermi level always came out too near the valence band, by up to 1.2 eV. In our own tests, HSE06 in the whole stack differed from its edges alone by a mean of 0.15 eV, and by up to 0.7 (25%). An electrode twice as thick moved two stacks' barriers by up to 0.07 eV (3%), and Quantum ESPRESSO matched VASP's PBEsol barriers to a mean of 0.01 eV (under 1%). Faces of nearly the same energy can have very different barriers, and the search can miss a lower one. Between HfO₂, Hf₀.₅Zr₀.₅O₂ and ZrO₂ on one electrode, beyond the usual shift between those films, 30% of the barriers differed by over 0.25 eV (14% of their mean), and the worst by 2.5 eV, which can reverse the change on switching. So such a difference may come from the face that was found, and not from the film or electrode."], "members": [{"member": "HfO₂", "note": "Its cell has 45 Å², with an electrode strained by up to 2%.", "r²SCAN+rVV10": 1.59, "PBEsol": 1.38, "LDA": 1.31, "RPBE": 1.49, "TASK": 1.96}, {"member": "Hf₀.₅Zr₀.₅O₂", "note": "Its cell has 45 Å², with an electrode strained by up to 3%.", "r²SCAN+rVV10": 1.43, "PBEsol": 1.22, "LDA": 1.17, "RPBE": 1.28, "TASK": 1.66}, {"member": "ZrO₂", "note": "Its cell has 46 Å², with an electrode strained by up to 3%.", "r²SCAN+rVV10": 1.19, "PBEsol": 1.01, "LDA": 0.97, "RPBE": 1.06, "TASK": 1.4}], "agreement": {"margin": 0.05, "all methods": {"on_each_member's_sign": {"agree": 3, "disagree": 0}, "on_each_pair's_order": {"agree": 3, "disagree": 0}}, "PBEsol against r²SCAN+rVV10": {"on_each_member's_sign": {"agree": 3, "disagree": 0}, "on_each_pair's_order": {"agree": 3, "disagree": 0}, "mean_difference": -0.2, "mean_absolute_difference_as_percent_of_the_mean_size": 14.3, "mean_absolute_difference_in_changes_between_members_as_percent_of_their_mean_size": 7.5}, "LDA against r²SCAN+rVV10": {"on_each_member's_sign": {"agree": 3, "disagree": 0}, "on_each_pair's_order": {"agree": 3, "disagree": 0}, "mean_difference": -0.253, "mean_absolute_difference_as_percent_of_the_mean_size": 18.1, "mean_absolute_difference_in_changes_between_members_as_percent_of_their_mean_size": 15.0}, "RPBE against r²SCAN+rVV10": {"on_each_member's_sign": {"agree": 3, "disagree": 0}, "on_each_pair's_order": {"agree": 3, "disagree": 0}, "mean_difference": -0.127, "mean_absolute_difference_as_percent_of_the_mean_size": 9.0, "mean_absolute_difference_in_changes_between_members_as_percent_of_their_mean_size": 12.5}, "TASK against r²SCAN+rVV10": {"on_each_member's_sign": {"agree": 3, "disagree": 0}, "on_each_pair's_order": {"agree": 3, "disagree": 0}, "mean_difference": 0.27, "mean_absolute_difference_as_percent_of_the_mean_size": 19.2, "mean_absolute_difference_in_changes_between_members_as_percent_of_their_mean_size": 40.0}}}, {"quantity": "the electron barrier at the top electrode, with the polarisation pointing away from it, with HSE06's band edges, in eV", "methods_and_checks": ["Each is a shorted, periodic stack at 0 K, relaxed in r²SCAN+rVV10 in VASP from one domain, with interfaces that the learned potential PET-MAD proposed. The other methods are single points on that structure. The electrodes are strained onto the film, by amounts and in cells that can differ between members. An alloy is one ordered arrangement. A stack with an electrode of pure Fe, Co or Ni has collinear spin, and any other has no spin, even if it's magnetic. A barrier is the distance from the Fermi level to the film's band edge, extrapolated to its outermost cations along the straight line of the electrostatic potential at its middle's atoms, whose slope is the field. In a polar (001) fluorite that line is fitted with a tail from each face, which falls to 31% a plane, so its field is the one that the middle would have without the faces' distortions. The values with HSE06's edges are r²SCAN+rVV10's, moved by HSE06's shift of the edge in the film's bulk, so for one bulk their changes are r²SCAN+rVV10's own. These ideal interfaces miss our marks against measured ones, which are rough, oxidised and full of defects. Our 52 barriers with HSE06's edges are a mean of 0.6 eV (28%) off, counting three that we couldn't calculate as wholly wrong, and their changes between electrodes 0.47 eV (94%), with 71% of signs right. In GaN the Fermi level always came out too near the valence band, by up to 1.2 eV. In our own tests, HSE06 in the whole stack differed from its edges alone by a mean of 0.15 eV, and by up to 0.7 (25%). An electrode twice as thick moved two stacks' barriers by up to 0.07 eV (3%), and Quantum ESPRESSO matched VASP's PBEsol barriers to a mean of 0.01 eV (under 1%). Faces of nearly the same energy can have very different barriers, and the search can miss a lower one. Between HfO₂, Hf₀.₅Zr₀.₅O₂ and ZrO₂ on one electrode, beyond the usual shift between those films, 30% of the barriers differed by over 0.25 eV (14% of their mean), and the worst by 2.5 eV, which can reverse the change on switching. So such a difference may come from the face that was found, and not from the film or electrode."], "members": [{"member": "HfO₂", "note": "Its cell has 45 Å², with an electrode strained by up to 2%.", "HSE06's edges on r²SCAN+rVV10's line-up": 2.29}, {"member": "Hf₀.₅Zr₀.₅O₂", "note": "Its cell has 45 Å², with an electrode strained by up to 3%.", "HSE06's edges on r²SCAN+rVV10's line-up": 1.98}, {"member": "ZrO₂", "note": "Its cell has 46 Å², with an electrode strained by up to 3%.", "HSE06's edges on r²SCAN+rVV10's line-up": 1.82}]}, {"quantity": "the electron barrier at the top electrode, with the polarisation pointing away from it, in eV", "methods_and_checks": ["Each is a shorted, periodic stack at 0 K, relaxed in r²SCAN+rVV10 in VASP from one domain, with interfaces that the learned potential PET-MAD proposed. The other methods are single points on that structure. The electrodes are strained onto the film, by amounts and in cells that can differ between members. An alloy is one ordered arrangement. A stack with an electrode of pure Fe, Co or Ni has collinear spin, and any other has no spin, even if it's magnetic. A barrier is the distance from the Fermi level to the film's band edge, extrapolated to its outermost cations along the straight line of the electrostatic potential at its middle's atoms, whose slope is the field. In a polar (001) fluorite that line is fitted with a tail from each face, which falls to 31% a plane, so its field is the one that the middle would have without the faces' distortions. These ideal interfaces miss our marks against measured ones, which are rough, oxidised and full of defects. Our 52 barriers with HSE06's edges are a mean of 0.6 eV (28%) off, counting three that we couldn't calculate as wholly wrong, and their changes between electrodes 0.47 eV (94%), with 71% of signs right. In GaN the Fermi level always came out too near the valence band, by up to 1.2 eV. In our own tests, HSE06 in the whole stack differed from its edges alone by a mean of 0.15 eV, and by up to 0.7 (25%). An electrode twice as thick moved two stacks' barriers by up to 0.07 eV (3%), and Quantum ESPRESSO matched VASP's PBEsol barriers to a mean of 0.01 eV (under 1%). Faces of nearly the same energy can have very different barriers, and the search can miss a lower one. Between HfO₂, Hf₀.₅Zr₀.₅O₂ and ZrO₂ on one electrode, beyond the usual shift between those films, 30% of the barriers differed by over 0.25 eV (14% of their mean), and the worst by 2.5 eV, which can reverse the change on switching. So such a difference may come from the face that was found, and not from the film or electrode."], "members": [{"member": "HfO₂", "note": "Its cell has 45 Å², with an electrode strained by up to 2%.", "r²SCAN+rVV10": 1.87, "PBEsol": 1.62, "LDA": 1.55, "RPBE": 1.74, "TASK": 2.3}, {"member": "Hf₀.₅Zr₀.₅O₂", "note": "Its cell has 45 Å², with an electrode strained by up to 3%.", "r²SCAN+rVV10": 1.56, "PBEsol": 1.32, "LDA": 1.27, "RPBE": 1.39, "TASK": 1.85}, {"member": "ZrO₂", "note": "Its cell has 46 Å², with an electrode strained by up to 3%.", "r²SCAN+rVV10": 1.41, "PBEsol": 1.19, "LDA": 1.14, "RPBE": 1.25, "TASK": 1.7}], "agreement": {"margin": 0.05, "all methods": {"on_each_member's_sign": {"agree": 3, "disagree": 0}, "on_each_pair's_order": {"agree": 3, "disagree": 0}}, "PBEsol against r²SCAN+rVV10": {"on_each_member's_sign": {"agree": 3, "disagree": 0}, "on_each_pair's_order": {"agree": 3, "disagree": 0}, "mean_difference": -0.237, "mean_absolute_difference_as_percent_of_the_mean_size": 14.7, "mean_absolute_difference_in_changes_between_members_as_percent_of_their_mean_size": 6.5}, "LDA against r²SCAN+rVV10": {"on_each_member's_sign": {"agree": 3, "disagree": 0}, "on_each_pair's_order": {"agree": 3, "disagree": 0}, "mean_difference": -0.293, "mean_absolute_difference_as_percent_of_the_mean_size": 18.2, "mean_absolute_difference_in_changes_between_members_as_percent_of_their_mean_size": 10.9}, "RPBE against r²SCAN+rVV10": {"on_each_member's_sign": {"agree": 3, "disagree": 0}, "on_each_pair's_order": {"agree": 3, "disagree": 0}, "mean_difference": -0.153, "mean_absolute_difference_as_percent_of_the_mean_size": 9.5, "mean_absolute_difference_in_changes_between_members_as_percent_of_their_mean_size": 8.7}, "TASK against r²SCAN+rVV10": {"on_each_member's_sign": {"agree": 3, "disagree": 0}, "on_each_pair's_order": {"agree": 3, "disagree": 0}, "mean_difference": 0.337, "mean_absolute_difference_as_percent_of_the_mean_size": 20.9, "mean_absolute_difference_in_changes_between_members_as_percent_of_their_mean_size": 30.4}}}, {"quantity": "the upward polarisation in the film's middle, as a share of the bulk's at the same strain, after relaxing from the upward state", "methods_and_checks": ["Each is a shorted, periodic stack at 0 K, relaxed in r²SCAN+rVV10 in VASP from one domain, with interfaces that the learned potential PET-MAD proposed. The other methods are single points on that structure. The electrodes are strained onto the film, by amounts and in cells that can differ between members. An alloy is one ordered arrangement. A stack with an electrode of pure Fe, Co or Ni has collinear spin, and any other has no spin, even if it's magnetic. The barriers' changes on switching also miss our mark. Eight are a mean of 0.7 eV (130%) from measured ones, which is worse than guessing no change. SrRuO₃'s screening length on BaTiO₃ is 2.1 and 3.4 times two measured ones. An electrode twice as thick moved two stacks' changes by 0.05 eV (14 and 10%). Faces of nearly the same energy can have very different barriers, and the search can miss a lower one. Between HfO₂, Hf₀.₅Zr₀.₅O₂ and ZrO₂ on one electrode, beyond the usual shift between those films, 30% of the barriers differed by over 0.25 eV (14% of their mean), and the worst by 2.5 eV, which can reverse the change on switching. So such a difference may come from the face that was found, and not from the film or electrode."], "members": [{"member": "HfO₂", "note": "Its cell has 45 Å², with an electrode strained by up to 2%.", "r²SCAN+rVV10": 0.85}, {"member": "Hf₀.₅Zr₀.₅O₂", "note": "Its cell has 45 Å², with an electrode strained by up to 3%.", "r²SCAN+rVV10": 0.86}, {"member": "ZrO₂", "note": "Its cell has 46 Å², with an electrode strained by up to 3%.", "r²SCAN+rVV10": 0.84}]}, {"quantity": "the downward polarisation in the film's middle, as a share of the bulk's at the same strain, after relaxing from the downward state", "methods_and_checks": ["Each is a shorted, periodic stack at 0 K, relaxed in r²SCAN+rVV10 in VASP from one domain, with interfaces that the learned potential PET-MAD proposed. The other methods are single points on that structure. The electrodes are strained onto the film, by amounts and in cells that can differ between members. An alloy is one ordered arrangement. A stack with an electrode of pure Fe, Co or Ni has collinear spin, and any other has no spin, even if it's magnetic. The barriers' changes on switching also miss our mark. Eight are a mean of 0.7 eV (130%) from measured ones, which is worse than guessing no change. SrRuO₃'s screening length on BaTiO₃ is 2.1 and 3.4 times two measured ones. An electrode twice as thick moved two stacks' changes by 0.05 eV (14 and 10%). Faces of nearly the same energy can have very different barriers, and the search can miss a lower one. Between HfO₂, Hf₀.₅Zr₀.₅O₂ and ZrO₂ on one electrode, beyond the usual shift between those films, 30% of the barriers differed by over 0.25 eV (14% of their mean), and the worst by 2.5 eV, which can reverse the change on switching. So such a difference may come from the face that was found, and not from the film or electrode."], "members": [{"member": "HfO₂", "note": "Its cell has 45 Å², with an electrode strained by up to 2%.", "r²SCAN+rVV10": 1.15}, {"member": "Hf₀.₅Zr₀.₅O₂", "note": "Its cell has 45 Å², with an electrode strained by up to 3%.", "r²SCAN+rVV10": 1.18}, {"member": "ZrO₂", "note": "Its cell has 46 Å², with an electrode strained by up to 3%.", "r²SCAN+rVV10": 1.2}]}, {"quantity": "the top electrode's electron barrier with the polarisation pointing away from it, less that with it pointing towards it, in eV", "methods_and_checks": ["Each is a shorted, periodic stack at 0 K, relaxed in r²SCAN+rVV10 in VASP from one domain, with interfaces that the learned potential PET-MAD proposed. The other methods are single points on that structure. The electrodes are strained onto the film, by amounts and in cells that can differ between members. An alloy is one ordered arrangement. A stack with an electrode of pure Fe, Co or Ni has collinear spin, and any other has no spin, even if it's magnetic. A barrier is the distance from the Fermi level to the film's band edge, extrapolated to its outermost cations along the straight line of the electrostatic potential at its middle's atoms, whose slope is the field. In a polar (001) fluorite that line is fitted with a tail from each face, which falls to 31% a plane, so its field is the one that the middle would have without the faces' distortions. A cubic electrode on a perovskite starts from one registry in both polarities, and otherwise each polarity has its own lowest interfaces. A change in their bonding can outweigh the imperfect screening, and reverse the sign. The barriers' changes on switching also miss our mark. Eight are a mean of 0.7 eV (130%) from measured ones, which is worse than guessing no change. SrRuO₃'s screening length on BaTiO₃ is 2.1 and 3.4 times two measured ones. An electrode twice as thick moved two stacks' changes by 0.05 eV (14 and 10%). Faces of nearly the same energy can have very different barriers, and the search can miss a lower one. Between HfO₂, Hf₀.₅Zr₀.₅O₂ and ZrO₂ on one electrode, beyond the usual shift between those films, 30% of the barriers differed by over 0.25 eV (14% of their mean), and the worst by 2.5 eV, which can reverse the change on switching. So such a difference may come from the face that was found, and not from the film or electrode."], "members": [{"member": "HfO₂", "note": "Its cell has 45 Å², with an electrode strained by up to 2%.", "r²SCAN+rVV10": 0.28, "PBEsol": 0.23, "LDA": 0.23, "RPBE": 0.25, "TASK": 0.35}, {"member": "Hf₀.₅Zr₀.₅O₂", "note": "Its cell has 45 Å², with an electrode strained by up to 3%.", "r²SCAN+rVV10": 0.13, "PBEsol": 0.1, "LDA": 0.1, "RPBE": 0.11, "TASK": 0.19}, {"member": "ZrO₂", "note": "Its cell has 46 Å², with an electrode strained by up to 3%.", "r²SCAN+rVV10": 0.22, "PBEsol": 0.18, "LDA": 0.17, "RPBE": 0.19, "TASK": 0.3}], "agreement": {"margin": 0.05, "all methods": {"on_each_member's_sign": {"agree": 3, "disagree": 0}, "on_each_pair's_order": {"agree": 2, "disagree": 0, "too_close_to_tell": 1}}, "PBEsol against r²SCAN+rVV10": {"on_each_member's_sign": {"agree": 3, "disagree": 0}, "on_each_pair's_order": {"agree": 2, "disagree": 0, "too_close_to_tell": 1}, "mean_difference": -0.04, "mean_absolute_difference_as_percent_of_the_mean_size": 19.0, "mean_absolute_difference_in_changes_between_members_as_percent_of_their_mean_size": 13.3}, "LDA against r²SCAN+rVV10": {"on_each_member's_sign": {"agree": 3, "disagree": 0}, "on_each_pair's_order": {"agree": 3, "disagree": 0}, "mean_difference": -0.0433, "mean_absolute_difference_as_percent_of_the_mean_size": 20.6, "mean_absolute_difference_in_changes_between_members_as_percent_of_their_mean_size": 13.3}, "RPBE against r²SCAN+rVV10": {"on_each_member's_sign": {"agree": 3, "disagree": 0}, "on_each_pair's_order": {"agree": 3, "disagree": 0}, "mean_difference": -0.0267, "mean_absolute_difference_as_percent_of_the_mean_size": 12.7, "mean_absolute_difference_in_changes_between_members_as_percent_of_their_mean_size": 6.7}, "TASK against r²SCAN+rVV10": {"on_each_member's_sign": {"agree": 3, "disagree": 0}, "on_each_pair's_order": {"agree": 2, "disagree": 0, "too_close_to_tell": 1}, "mean_difference": 0.07, "mean_absolute_difference_as_percent_of_the_mean_size": 33.3, "mean_absolute_difference_in_changes_between_members_as_percent_of_their_mean_size": 13.3}}}, {"quantity": "the top electrode's effective screening length, in Å", "methods_and_checks": ["Each is a shorted, periodic stack at 0 K, relaxed in r²SCAN+rVV10 in VASP from one domain, with interfaces that the learned potential PET-MAD proposed. The other methods are single points on that structure. The electrodes are strained onto the film, by amounts and in cells that can differ between members. An alloy is one ordered arrangement. A stack with an electrode of pure Fe, Co or Ni has collinear spin, and any other has no spin, even if it's magnetic. A barrier is the distance from the Fermi level to the film's band edge, extrapolated to its outermost cations along the straight line of the electrostatic potential at its middle's atoms, whose slope is the field. In a polar (001) fluorite that line is fitted with a tail from each face, which falls to 31% a plane, so its field is the one that the middle would have without the faces' distortions. The effective screening length is ε₀ times the barrier's change on switching, over the displacement field's. A cubic electrode on a perovskite starts from one registry in both polarities, and otherwise each polarity has its own lowest interfaces. A change in their bonding can outweigh the imperfect screening, and reverse the sign. The barriers' changes on switching also miss our mark. Eight are a mean of 0.7 eV (130%) from measured ones, which is worse than guessing no change. SrRuO₃'s screening length on BaTiO₃ is 2.1 and 3.4 times two measured ones. An electrode twice as thick moved two stacks' changes by 0.05 eV (14 and 10%). Faces of nearly the same energy can have very different barriers, and the search can miss a lower one. Between HfO₂, Hf₀.₅Zr₀.₅O₂ and ZrO₂ on one electrode, beyond the usual shift between those films, 30% of the barriers differed by over 0.25 eV (14% of their mean), and the worst by 2.5 eV, which can reverse the change on switching. So such a difference may come from the face that was found, and not from the film or electrode."], "members": [{"member": "HfO₂", "note": "Its cell has 45 Å², with an electrode strained by up to 2%.", "r²SCAN+rVV10": 0.039}, {"member": "Hf₀.₅Zr₀.₅O₂", "note": "Its cell has 45 Å², with an electrode strained by up to 3%.", "r²SCAN+rVV10": 0.017}, {"member": "ZrO₂", "note": "Its cell has 46 Å², with an electrode strained by up to 3%.", "r²SCAN+rVV10": 0.03}]}, {"quantity": "the built-in voltage, as the top's electron barrier less the bottom's at no displacement field, in V", "methods_and_checks": ["Each is a shorted, periodic stack at 0 K, relaxed in r²SCAN+rVV10 in VASP from one domain, with interfaces that the learned potential PET-MAD proposed. The other methods are single points on that structure. The electrodes are strained onto the film, by amounts and in cells that can differ between members. An alloy is one ordered arrangement. A stack with an electrode of pure Fe, Co or Ni has collinear spin, and any other has no spin, even if it's magnetic. A barrier is the distance from the Fermi level to the film's band edge, extrapolated to its outermost cations along the straight line of the electrostatic potential at its middle's atoms, whose slope is the field. In a polar (001) fluorite that line is fitted with a tail from each face, which falls to 31% a plane, so its field is the one that the middle would have without the faces' distortions. The four built-in voltages that we checked against measurements were a mean of 1.3 V (about 190%) off, and two had the wrong sign. Faces of nearly the same energy can have very different barriers, and the search can miss a lower one. Between HfO₂, Hf₀.₅Zr₀.₅O₂ and ZrO₂ on one electrode, beyond the usual shift between those films, 30% of the barriers differed by over 0.25 eV (14% of their mean), and the worst by 2.5 eV, which can reverse the change on switching. So such a difference may come from the face that was found, and not from the film or electrode."], "members": [{"member": "HfO₂", "note": "Its cell has 45 Å², with an electrode strained by up to 2%.", "r²SCAN+rVV10": -0.4, "PBEsol": -0.34, "LDA": -0.33, "RPBE": -0.36, "TASK": -0.51}, {"member": "Hf₀.₅Zr₀.₅O₂", "note": "Its cell has 45 Å², with an electrode strained by up to 3%.", "r²SCAN+rVV10": -0.35, "PBEsol": -0.29, "LDA": -0.29, "RPBE": -0.3, "TASK": -0.44}, {"member": "ZrO₂", "note": "Its cell has 46 Å², with an electrode strained by up to 3%.", "r²SCAN+rVV10": -0.35, "PBEsol": -0.3, "LDA": -0.3, "RPBE": -0.3, "TASK": -0.44}], "agreement": {"margin": 0.05, "all methods": {"on_each_member's_sign": {"agree": 3, "disagree": 0}, "on_each_pair's_order": {"agree": 0, "disagree": 0, "too_close_to_tell": 3}}, "PBEsol against r²SCAN+rVV10": {"on_each_member's_sign": {"agree": 3, "disagree": 0}, "on_each_pair's_order": {"agree": 0, "disagree": 0, "too_close_to_tell": 3}, "mean_difference": 0.0567, "mean_absolute_difference_as_percent_of_the_mean_size": 15.5, "mean_absolute_difference_in_changes_between_members_as_percent_of_their_mean_size": null}, "LDA against r²SCAN+rVV10": {"on_each_member's_sign": {"agree": 3, "disagree": 0}, "on_each_pair's_order": {"agree": 0, "disagree": 0, "too_close_to_tell": 3}, "mean_difference": 0.06, "mean_absolute_difference_as_percent_of_the_mean_size": 16.4, "mean_absolute_difference_in_changes_between_members_as_percent_of_their_mean_size": null}, "RPBE against r²SCAN+rVV10": {"on_each_member's_sign": {"agree": 3, "disagree": 0}, "on_each_pair's_order": {"agree": 0, "disagree": 0, "too_close_to_tell": 3}, "mean_difference": 0.0467, "mean_absolute_difference_as_percent_of_the_mean_size": 12.7, "mean_absolute_difference_in_changes_between_members_as_percent_of_their_mean_size": null}, "TASK against r²SCAN+rVV10": {"on_each_member's_sign": {"agree": 3, "disagree": 0}, "on_each_pair's_order": {"agree": 0, "disagree": 0, "too_close_to_tell": 3}, "mean_difference": -0.0967, "mean_absolute_difference_as_percent_of_the_mean_size": 26.4, "mean_absolute_difference_in_changes_between_members_as_percent_of_their_mean_size": null}}}, {"quantity": "the energy polarised upwards less downwards, in J/m²", "methods_and_checks": ["Each is a shorted, periodic stack at 0 K, relaxed in r²SCAN+rVV10 in VASP from one domain, with interfaces that the learned potential PET-MAD proposed. The other methods are single points on that structure. The electrodes are strained onto the film, by amounts and in cells that can differ between members. An alloy is one ordered arrangement. A stack with an electrode of pure Fe, Co or Ni has collinear spin, and any other has no spin, even if it's magnetic. These energies have no measured values to be checked against. Faces of nearly the same energy can have very different barriers, and the search can miss a lower one. Between HfO₂, Hf₀.₅Zr₀.₅O₂ and ZrO₂ on one electrode, beyond the usual shift between those films, 30% of the barriers differed by over 0.25 eV (14% of their mean), and the worst by 2.5 eV, which can reverse the change on switching. So such a difference may come from the face that was found, and not from the film or electrode."], "members": [{"member": "HfO₂", "note": "Its cell has 45 Å², with an electrode strained by up to 2%.", "r²SCAN+rVV10": 0.28, "PBEsol": 0.28, "LDA": 0.29, "RPBE": 0.24}, {"member": "Hf₀.₅Zr₀.₅O₂", "note": "Its cell has 45 Å², with an electrode strained by up to 3%.", "r²SCAN+rVV10": 0.23, "PBEsol": 0.24, "LDA": 0.25, "RPBE": 0.18}, {"member": "ZrO₂", "note": "Its cell has 46 Å², with an electrode strained by up to 3%.", "r²SCAN+rVV10": 0.27, "PBEsol": 0.26, "LDA": 0.27, "RPBE": 0.22}], "agreement": {"margin": 0.03, "all methods": {"on_each_member's_sign": {"agree": 3, "disagree": 0}, "on_each_pair's_order": {"agree": 1, "disagree": 0, "too_close_to_tell": 2}}, "PBEsol against r²SCAN+rVV10": {"on_each_member's_sign": {"agree": 3, "disagree": 0}, "on_each_pair's_order": {"agree": 1, "disagree": 0, "too_close_to_tell": 2}, "mean_difference": 0.0, "mean_absolute_difference_as_percent_of_the_mean_size": 2.6, "mean_absolute_difference_in_changes_between_members_as_percent_of_their_mean_size": 40.0}, "LDA against r²SCAN+rVV10": {"on_each_member's_sign": {"agree": 3, "disagree": 0}, "on_each_pair's_order": {"agree": 1, "disagree": 0, "too_close_to_tell": 2}, "mean_difference": 0.01, "mean_absolute_difference_as_percent_of_the_mean_size": 3.8, "mean_absolute_difference_in_changes_between_members_as_percent_of_their_mean_size": 40.0}, "RPBE against r²SCAN+rVV10": {"on_each_member's_sign": {"agree": 3, "disagree": 0}, "on_each_pair's_order": {"agree": 2, "disagree": 0, "too_close_to_tell": 1}, "mean_difference": -0.0467, "mean_absolute_difference_as_percent_of_the_mean_size": 17.9, "mean_absolute_difference_in_changes_between_members_as_percent_of_their_mean_size": 20.0}}}, {"quantity": "the energy of the change, with the film polarised upwards, in eV for each atom or OH added, removed or replaced, against the gases' molecules", "methods_and_checks": ["Each is a shorted, periodic stack at 0 K, relaxed in r²SCAN+rVV10 in VASP from one domain, with interfaces that the learned potential PET-MAD proposed. The other methods are single points on that structure. The electrodes are strained onto the film, by amounts and in cells that can differ between members. An alloy is one ordered arrangement. A stack with an electrode of pure Fe, Co or Ni has collinear spin, and any other has no spin, even if it's magnetic. These energies have no measured values to be checked against. Faces of nearly the same energy can have very different barriers, and the search can miss a lower one. Between HfO₂, Hf₀.₅Zr₀.₅O₂ and ZrO₂ on one electrode, beyond the usual shift between those films, 30% of the barriers differed by over 0.25 eV (14% of their mean), and the worst by 2.5 eV, which can reverse the change on switching. So such a difference may come from the face that was found, and not from the film or electrode."], "members": [{"member": "HfO₂", "note": "Its cell has 45 Å², with an electrode strained by up to 2%.", "r²SCAN+rVV10": 4.46, "PBEsol": 4.09, "LDA": 4.55, "RPBE": 3.57}, {"member": "Hf₀.₅Zr₀.₅O₂", "note": "Its cell has 45 Å², with an electrode strained by up to 3%.", "r²SCAN+rVV10": 4.4, "PBEsol": 4.04, "LDA": 4.51, "RPBE": 3.52}, {"member": "ZrO₂", "note": "Its cell has 46 Å², with an electrode strained by up to 3%.", "r²SCAN+rVV10": 4.34, "PBEsol": 4.0, "LDA": 4.47, "RPBE": 3.48}], "agreement": {"margin": 0.05, "all methods": {"on_each_member's_sign": {"agree": 3, "disagree": 0}, "on_each_pair's_order": {"agree": 1, "disagree": 0, "too_close_to_tell": 2}}, "PBEsol against r²SCAN+rVV10": {"on_each_member's_sign": {"agree": 3, "disagree": 0}, "on_each_pair's_order": {"agree": 1, "disagree": 0, "too_close_to_tell": 2}, "mean_difference": -0.357, "mean_absolute_difference_as_percent_of_the_mean_size": 8.1, "mean_absolute_difference_in_changes_between_members_as_percent_of_their_mean_size": 25.0}, "LDA against r²SCAN+rVV10": {"on_each_member's_sign": {"agree": 3, "disagree": 0}, "on_each_pair's_order": {"agree": 1, "disagree": 0, "too_close_to_tell": 2}, "mean_difference": 0.11, "mean_absolute_difference_as_percent_of_the_mean_size": 2.5, "mean_absolute_difference_in_changes_between_members_as_percent_of_their_mean_size": 33.3}, "RPBE against r²SCAN+rVV10": {"on_each_member's_sign": {"agree": 3, "disagree": 0}, "on_each_pair's_order": {"agree": 1, "disagree": 0, "too_close_to_tell": 2}, "mean_difference": -0.877, "mean_absolute_difference_as_percent_of_the_mean_size": 19.9, "mean_absolute_difference_in_changes_between_members_as_percent_of_their_mean_size": 25.0}}}, {"quantity": "the energy of the change, with the film polarised downwards, in eV for each atom or OH added, removed or replaced, against the gases' molecules", "methods_and_checks": ["Each is a shorted, periodic stack at 0 K, relaxed in r²SCAN+rVV10 in VASP from one domain, with interfaces that the learned potential PET-MAD proposed. The other methods are single points on that structure. The electrodes are strained onto the film, by amounts and in cells that can differ between members. An alloy is one ordered arrangement. A stack with an electrode of pure Fe, Co or Ni has collinear spin, and any other has no spin, even if it's magnetic. These energies have no measured values to be checked against. Faces of nearly the same energy can have very different barriers, and the search can miss a lower one. Between HfO₂, Hf₀.₅Zr₀.₅O₂ and ZrO₂ on one electrode, beyond the usual shift between those films, 30% of the barriers differed by over 0.25 eV (14% of their mean), and the worst by 2.5 eV, which can reverse the change on switching. So such a difference may come from the face that was found, and not from the film or electrode."], "members": [{"member": "HfO₂", "note": "Its cell has 45 Å², with an electrode strained by up to 2%.", "r²SCAN+rVV10": 4.26, "PBEsol": 3.89, "LDA": 4.35, "RPBE": 3.4}, {"member": "Hf₀.₅Zr₀.₅O₂", "note": "Its cell has 45 Å², with an electrode strained by up to 3%.", "r²SCAN+rVV10": 4.24, "PBEsol": 3.87, "LDA": 4.33, "RPBE": 3.39}, {"member": "ZrO₂", "note": "Its cell has 46 Å², with an electrode strained by up to 3%.", "r²SCAN+rVV10": 4.15, "PBEsol": 3.81, "LDA": 4.27, "RPBE": 3.33}], "agreement": {"margin": 0.05, "all methods": {"on_each_member's_sign": {"agree": 3, "disagree": 0}, "on_each_pair's_order": {"agree": 2, "disagree": 0, "too_close_to_tell": 1}}, "PBEsol against r²SCAN+rVV10": {"on_each_member's_sign": {"agree": 3, "disagree": 0}, "on_each_pair's_order": {"agree": 2, "disagree": 0, "too_close_to_tell": 1}, "mean_difference": -0.36, "mean_absolute_difference_as_percent_of_the_mean_size": 8.5, "mean_absolute_difference_in_changes_between_members_as_percent_of_their_mean_size": 27.3}, "LDA against r²SCAN+rVV10": {"on_each_member's_sign": {"agree": 3, "disagree": 0}, "on_each_pair's_order": {"agree": 2, "disagree": 0, "too_close_to_tell": 1}, "mean_difference": 0.1, "mean_absolute_difference_as_percent_of_the_mean_size": 2.4, "mean_absolute_difference_in_changes_between_members_as_percent_of_their_mean_size": 27.3}, "RPBE against r²SCAN+rVV10": {"on_each_member's_sign": {"agree": 3, "disagree": 0}, "on_each_pair's_order": {"agree": 2, "disagree": 0, "too_close_to_tell": 1}, "mean_difference": -0.843, "mean_absolute_difference_as_percent_of_the_mean_size": 20.0, "mean_absolute_difference_in_changes_between_members_as_percent_of_their_mean_size": 36.4}}}]}